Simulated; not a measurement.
{"formula": "CaAl2Si6O16", "space_group": "P1", "property": "band gap under pressure", "method": {"name": "r²SCAN, from cells of slightly less and more volume with the shape and atoms relaxed, at 0 K", "program": "dft", "known_error": "In our tests of r²SCAN on nine mostly stiff crystals without moments, the gap's dE/d ln V was on average 1.0 eV from the measured one and its dE/dP 7 meV per GPa, though a soft crystal's error per GPa can be many times that."}, "notes": ["The remaining notes are on the crystal's structure and ground state.", "The gap in r²SCAN is typically 20 to 30% too narrow, by our tests."], "caution": "Some of these results are doubtful; see the notes after them.", "values": {"gap_slope_with_pressure_meV_per_GPa": null, "gap_slope_with_log_volume_eV": null, "least_direct_gap_slope_with_log_volume_eV": null, "hydrostatic_bulk_modulus_GPa": null}, "structure": {"cell": {"a": 4.846, "b": 8.372, "c": 8.674, "alpha": 89.61, "beta": 89.75, "gamma": 89.21}, "sites": [["Ca", "1a", 0.0194, 0.0132, -0.0132], ["Al", "1a", 0.0005, 0.8516, 0.6662], ["Al", "1a", 0.7959, 0.717, 0.1661], ["Si", "1a", 0.0412, 0.2319, 0.6693], ["Si", "1a", 0.2878, 0.2118, 0.3312], ["Si", "1a", 0.3, 0.8496, 0.3336], ["Si", "1a", 0.5184, 0.7317, 0.8471], ["Si", "1a", 0.5586, 0.3628, 0.8394], ["Si", "1a", 0.7839, 0.3459, 0.1596], ["O", "1a", 0.0371, 0.2193, 0.2026], ["O", "1a", 0.0796, 0.8428, 0.1909], ["O", "1a", 0.1589, 0.2596, 0.4969], ["O", "1a", 0.1447, 0.8226, 0.4918], ["O", "1a", 0.2215, 0.8202, 0.8274], ["O", "1a", 0.2882, 0.2595, 0.7954], ["O", "1a", 0.4164, 0.0351, 0.3245], ["O", "1a", 0.4682, 0.5408, 0.884], ["O", "1a", 0.5308, 0.332, 0.2812], ["O", "1a", 0.5522, 0.7304, 0.3078], ["O", "1a", 0.6702, 0.8125, -0.0049], ["O", "1a", 0.6871, 0.2685, 0.9924], ["O", "1a", 0.703, 0.748, 0.6965], ["O", "1a", 0.7903, 0.3575, 0.7044], ["O", "1a", 0.8968, 0.5199, 0.1403], ["O", "1a", 0.9309, 0.0567, 0.7088]], "relaxed_in": "r²SCAN", "starting_structure": "a calculated one from the Materials Project"}, "ground_state": {"method": "r²SCAN", "program": "dft", "energy_above_hull_meV_per_atom": 43, "band_gap_eV": 5.26, "magnetic_order": "none"}, "notes_on_the_results": {"notes": ["Under pressure the structure rearranges, with atoms moving by up to 0.14 Å, so the numbers that follow may be far off, and don't count as results. With 2% less and more volume (steps of 0.02 in ln V), and the shape and atoms relaxed, the pressure changes by +0.47 and −0.31 GPa, which is a bulk modulus of 19.6 GPa. Each 1% of volume changes a by 0.37%, b by 0.41% and c by 0.23%, and the angles too. The r²SCAN gap changes by +6 meV when squeezed and by −27 meV when stretched. Those make no single slope. The squeezed side alone gives a dE/d ln V of −0.32 eV and the stretched side −1.37, and neither counts as a result. The least direct gap changes by +39 meV when squeezed and by −31 meV when stretched. Those make no single slope. The squeezed side alone gives a dE/d ln V of −1.97 eV and the stretched side −1.54, and neither counts as a result."]}, "run_times": {"this_property": ["r²SCAN relaxation in a fixed cell, 11 runs (25 atoms, 108 k-points): from 43 s (6 steps) to 1.9 min (5 steps) on 16 vCPUs, summing to 15 min.", "r²SCAN single point with band energies, 3 runs (25 atoms): from 17 s (24 k-points, bands at 42 k-points) to 45 s (36 k-points, bands at 78 k-points) on 16 vCPUs (Intel Xeon), summing to 79 s.", "Together these used 4.3 vCPU-hours."]}}